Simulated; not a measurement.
{"formula": "YbMgNiH4", "space_group": "P2_13", "property": "lattice thermal conductivity", "of": {"temperature_K": 600}, "method": {"name": "the phonons' Boltzmann equation with three-phonon, four-phonon and isotope scattering, and wave-like tunnelling between branches, on forces from r²SCAN", "program": "The DFT code, phono3py 4.13 and FourPhonon 1.3, with our own scripts for the force constants", "known_error": "In our tests near 300 K, some in PBEsol, crystals that were too anharmonic for this method or had imaginary modes came out at 0.3 to 4 times the measured value."}, "notes": ["The crystal is taken as perfectly ordered, and any mixing of its elements on one kind of site, as in a solid solution, would usually lower the conductivity, and greatly if their masses differ widely.", "Wavevectors q are in the reciprocal axes of the conventional cell.", "The values leave out spin–orbit coupling.", "The remaining notes are on the crystal's structure and ground state.", "r²SCAN binds trivalent Yb too weakly, by about 0.6 eV for each Yb atom beyond its usual error, and divalent YbCl₂ by 0.4, in our tests against measurement.", "r²SCAN puts ytterbium's filled 4f states too high, so the real gap may be much wider than r²SCAN's.", "With spin–orbit coupling a gap in r²SCAN is usually too narrow, so it needn't be nearer the real one than the gap without."], "caution": "Some of these results are doubtful; see the notes after them.", "structure": {"cell": {"a": 6.608}, "sites": [["Yb", "4a", 0.3501, 0.3501, 0.3501], ["Mg", "4a", 0.6585, 0.6585, 0.6585], ["Ni", "4a", 0.0444, 0.0444, 0.0444], ["H", "4a", 0.9069, 0.9069, 0.9069], ["H", "12b", 0.0604, 0.5584, 0.2408]], "relaxed_in": "r²SCAN", "starting_structure": "a calculated one from the Materials Project"}, "values": {"conductivity_W_per_m_K": null}, "ground_state": {"method": "r²SCAN", "program": "dft", "energy_above_hull_meV_per_atom": 24, "magnetic_order": "none"}, "notes_on_the_results": {"notes": ["The conductivity isn't settled, since in displacements as large as thermal motion's at 600 K the cubic forces are 37.9% of the harmonic ones, and we trust force constants of the lattice at rest only up to 30%. The fitted force constants give no imaginary phonon.", "Its phonons' widths are on average 32.7% of their frequencies, counting none as over 100%, where we trust this perturbation theory only up to 8%. Without four-phonon scattering, whose calculated rates are unsure once they are so high, the mean width would be 19.9%. The solution itself came to 0.51 W/(m K), as a mean over directions. That and the figures below may be far off, and count as no values. In our tests, crystals that were too anharmonic mostly came out at 0.4 to 0.9 times their measured conductivities, but CuI at 4 times. The force constants were fitted to the forces in 50 randomly displaced supercells, with Born charges found by perturbation theory with r²SCAN.", "The heat capacity is 3.15 MJ/(m³ K). In displacements as large as classical thermal motion's, the cubic forces are 38% of the harmonic ones. The strongest bonds set that figure, which says little of a loosely held atom. Over all the modes, most of which carry little heat, the phonons' widths are on average 32.7% of their frequencies, and would be 19.9% without four-phonon scattering. Four-phonon collisions make 27% of the scattering of those that carry the heat.", "Half of the heat is carried by phonons below 123 cm⁻¹, and nine tenths below 182, in a spectrum that reaches 1609 and whose widest gap runs from 893 to 1493. Half is carried by free paths of over 0.91 nm, in modes that hold 6.2% of the heat capacity. Half is carried by phonons that are faster than 1.0 km/s, and half by those that live longer than 1.1 ps. These medians follow whichever modes still carry the heat, so more scattering can raise them.", "By frequency, 17% of the heat is carried below 50 cm⁻¹, and from there, in steps of 25 cm⁻¹, the shares are 25, 5, 4, 17, 15, 11 and 3%, with 2% above 225. By branch, counted from the lowest at each wavevector, the first 6 carry 1, 2, 1, 4, 16 and 8%, and the other 78 together 68%.", "These are the 8 modes with the largest shares of the heat on this mesh of 125 wavevectors, each with its number of equivalent wavevectors, its frequency, speed and lifetime, and their joint share: branch 5 at q = (1/5, 0, 0), ×6, 36 cm⁻¹, 1.8 km/s, 2.0 ps, 4.4%; branch 21 at q = (2/5, 1/5, 1/5), ×24, 171 cm⁻¹, 1.3 km/s, 0.89 ps, 2.6%; branch 7 at q = (1/5, 1/5, 1/5), ×8, 70 cm⁻¹, 1.8 km/s, 1.1 ps, 2.6%; branch 5 at q = (2/5, 1/5, 1/5), ×24, 56 cm⁻¹, 1.7 km/s, 0.49 ps, 2.5%; branch 5 at q = (1/5, 1/5, 1/5), ×8, 43 cm⁻¹, 1.7 km/s, 1.1 ps, 2.4%; branch 6 at q = (2/5, 1/5, 1/5), ×24, 61 cm⁻¹, 1.3 km/s, 0.68 ps, 2.2%; branch 20 at q = (2/5, 2/5, 1/5), ×24, 152 cm⁻¹, 1.1 km/s, 0.97 ps, 2.0%; branch 19 at q = (2/5, 1/5, 1/5), ×24, 152 cm⁻¹, 1.0 km/s, 1.1 ps, 2.0%. The modes nearest Γ also stand for the longer waves that the mesh misses, so their shares, and those of the lowest frequencies, depend on the mesh. The four-phonon rates are sampled at random, so the lifetime and share of a mode that is scattered mostly that way can be far off.", "It would be 17% higher without four-phonon scattering, 1% higher with one isotope of each element, and the same by relaxation times. Tunnelling between modes gives 66% of it, or 0.34 W/(m K), which is left out of the shares of the heat above. In grains of 100 nm, whose walls scatter every phonon, it is 0.51 W/(m K), or 100% as much. That includes 0.34 W/(m K) of tunnelling, which was calculated again with the walls' scattering added to the modes' widths. Of the heat in those grains, tunnelling aside, half is carried below 123 cm⁻¹ and nine tenths below 182, and the lowest three branches carry 4%. Tunnelling isn't calculated again for the mean values without four-phonon scattering and with one isotope of each element, but is held at 0.34 W/(m K).", "By the fitted force constants, the lowest optical mode at Γ is 26 cm⁻¹, with 99% of its kinetic energy on Yb; and the lowest mode of the waves that double the cell, at X, is 22 cm⁻¹, with 96% of its kinetic energy on Yb. Under 40 cm⁻¹ the fit can be off by tens of cm⁻¹, and can hide a weak instability. A mode can be low because its atoms are heavy, so these shares needn't show which atom is held most loosely.", "At 600 K its phonons are strongly damped. Heat then also shifts their frequencies, which is left out, and can change the value by a third or more. Hydrogen's zero-point motion is large, and its effect on the force constants is left out. In our test, r²SCAN gave LiH 1.5 times its measured conductivity, and NaH 3 times a pressed pellet's.", "A separate calculation of its harmonic spectrum, by frozen waves, found no imaginary mode at its own wavevectors."]}, "run_times": {"this_property": ["Drawing of randomly displaced supercells: 2 s on 4 vCPUs (AMD EPYC).", "r²SCAN single point, 54 runs: from 10 s (112 atoms, 4 k-points) to 97 s (140 atoms, 12 k-points) on 16 vCPUs, summing to 34 min.", "r²SCAN DFPT permittivity and Born charges with their ground state (28 atoms, 128 k-points, 360-point k-mesh for the field's response in a reduced basis): 19 min on 16 vCPUs (Intel Xeon).", "phono3py and FourPhonon, phonon Boltzmann transport with three-phonon scattering and randomly sampled four-phonon processes, after a fit of force constants to given forces (28 atoms, 125 three-phonon q-points): 2.3 min on 16 vCPUs (AMD EPYC).", "Together these used 15 vCPU-hours."]}}